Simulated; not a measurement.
{"formula": "Y4N2Te2S", "space_group": "C2/m", "property": "elastic stiffness", "method": {"name": "r²SCAN, from the stresses under strains of about 1% with the atoms relaxed, at 0 K", "program": "dft", "known_error": "In our tests of r²SCAN on semiconductors and insulators without moments, the bulk modulus was typically 6% from the measured one (167 crystals), and the shear modulus 4%, mostly too high (57)."}, "notes": ["The constants are the independent ones, in Voigt's notation, with x along a and y in the plane of a and b.", "The first three moduli are a polycrystal's, as Hill's means of Reuss's and Voigt's bounds, and they give the sound speeds and the Debye temperature. The hydrostatic bulk modulus is a single crystal's, in the limit of zero pressure. The minimum conductivity is Cahill's estimate of what vibrations alone would carry in the same solid fully disordered, at high temperature, and isn't the crystal's.", "An elastically stable crystal can still have unstable vibrations.", "The values leave out spin–orbit coupling."], "caution": "The crystal's structure or ground state is in some doubt; see the notes after the results.", "structure": {"cell": {"a": 13.88, "b": 4.023, "c": 10.491, "beta": 131.75}, "sites": [["Y", "4i", 0.2406, 0, 0.3623], ["Y", "4i", 0.4493, 0, 0.1405], ["N", "4i", 0.3482, 0, 0.6412], ["Te", "4i", 0.1548, 0, 0.7596], ["S", "2a", 0, 0, 0]], "relaxed_in": "r²SCAN", "starting_structure": "a calculated one, made by putting other elements into a structure from the Materials Project or the Crystallography Open Database and relaxing it with the learned potential PET-OMat"}, "values": {"bulk_modulus_GPa": 67.5, "shear_modulus_GPa": 36.2, "young_modulus_GPa": 92.1, "poisson_ratio": 0.27, "elastically_stable": true, "elastic_constants_GPa": {"C11": 120, "C12": 54.2, "C13": 35.9, "C22": 142, "C23": 35.9, "C33": 119, "C44": 43.2, "C55": 19.3, "C66": 53.9, "C15": -18.1, "C25": -11.1, "C35": 0.3, "C46": -7.7}, "density_g_per_cm3": 5.1, "hydrostatic_bulk_modulus_GPa": 64.7, "bulk_modulus_bounds_GPa": [64.7, 70.4], "shear_modulus_bounds_GPa": [32.1, 40.3], "universal_anisotropy_index": 1.4, "bulk_over_shear_modulus": 1.87, "young_moduli_along_x_y_z_GPa": [83.7, 113, 102], "linear_compressibilities_along_x_y_z_per_TPa": [6.12, 3.96, 5.36], "longitudinal_sound_speed_km_per_s": 4.77, "transverse_sound_speed_km_per_s": 2.66, "mean_sound_speed_km_per_s": 2.97, "debye_temperature_K": 305, "minimum_lattice_thermal_conductivity_W_per_m_K": 0.67}, "ground_state": {"method": "r²SCAN", "program": "dft", "energy_above_hull_meV_per_atom": 2, "magnetic_order": "none"}, "notes_on_the_results": {"notes": ["The remaining notes are on the crystal's structure and ground state.", "Without spin–orbit coupling, a narrow gap in r²SCAN of a compound of Sb, Te, Hg or Tl can be too wide as well as too narrow."]}, "run_times": {"this_property": ["r²SCAN relaxation in a fixed cell for the elastic constants, 9 runs (9 atoms, 108 k-points): from 9 s (3 steps) to 21 s (5 steps) on 16 vCPUs (AMD EPYC), summing to 2.1 min."]}}